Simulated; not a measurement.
{"formula": "Ca3EuCl4F4", "space_group": "P4mm", "property": "a calculation that gave no result", "of": {"calculation": "magnetocrystalline anisotropy", "settings": {"functional": "r2SCAN", "self-consistent": true}}, "method": {"name": "magnetocrystalline anisotropy, for the crystal as relaxed in r²SCAN", "program": "dft"}, "notes": ["The remaining notes are on the crystal's structure and ground state.", "r²SCAN can make the volume of a compound of divalent Eu 5% too small.", "r²SCAN puts europium's filled 4f states too high, so the real gap may be much wider than r²SCAN's.", "r²SCAN can choose the wrong magnetic order, or give one to a crystal that really has none."], "caution": "The crystal's structure or ground state is in some doubt; see the notes after the results.", "structure": {"cell": {"a": 3.93, "c": 13.743}, "sites": [["Ca", "1a", 0, 0, 0], ["Ca", "1a", 0, 0, 0.4884], ["Ca", "1b", 0.5, 0.5, 0.1898], ["Eu", "1b", 0.5, 0.5, 0.6924], ["Cl", "1a", 0, 0, 0.2664], ["Cl", "1a", 0, 0, 0.771], ["Cl", "1b", 0.5, 0.5, 0.4081], ["Cl", "1b", 0.5, 0.5, 0.9193], ["F", "2c", 0.5, 0, 0.0935], ["F", "2c", 0.5, 0, 0.5827]], "relaxed_in": "r²SCAN", "starting_structure": "a calculated one, made by putting other elements into a structure from the Materials Project or the Crystallography Open Database and relaxing it with the learned potential PET-OMat"}, "ground_state": {"method": "r²SCAN", "program": "dft", "energy_above_hull_meV_per_atom": 6, "magnetic_order": "ferromagnetic", "kind_of_order_is_decided_in_this_method": false}, "notes_on_the_results": {"notes": ["The anisotropy is not settled, since with spin–orbit coupling the moments end in another state. Second variation gives K = 0.171 MJ/m³, which isn't given as a value. Spin–orbit coupling is added to the collinear state by second variation. In r²SCAN the spin moments within atomic spheres are Eu 6.75 μB. The net spin moment gives μ₀M = 0.38 T. Without spin–orbit coupling, and on a rough k-mesh, the gap is about 1.2 eV. The finest k-mesh has 400 points, with 122 empty bands and a smearing of 0.05 eV.", "The remaining notes are on the crystal's structure and ground state.", "The magnetic order is undecided, since the lowest states are too close to rank with confidence."]}, "run_times": {"this_calculation": ["r²SCAN single point with force-theorem magnetic anisotropy (12 atoms, 50 k-points, spin-polarised): 2.4 min on 4 vCPUs (Intel Xeon).", "r²SCAN single point with force-theorem magnetic anisotropy (12 atoms, 50 k-points, 400-point k-mesh for the non-self-consistent bands, spin-polarised): 60 s on 16 vCPUs (Intel Xeon).", "pymatgen, Ewald sums of magnetic dipoles: 1 s on 4 vCPUs (AMD EPYC).", "r²SCAN+SOC single point (12 atoms, 400 k-points): 16 min on 16 vCPUs (Intel Xeon).", "Together these used 4.8 vCPU-hours."]}}